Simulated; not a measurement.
{"formula": "In2WO6", "space_group": "P2_12_12_1", "property": "relaxed structure and formation energy", "method": {"name": "r²SCAN", "program": "dft", "known_error": "On oxides and halides in our tests, it missed measured formation enthalpies by 0.07 eV per atom and volumes by 1% on average. Its competing phases and elements may have used any of our builds. Put on one zero, their energies agreed within 0.13 meV per atom in nine of ten, but about one magnetic run in fifty ended in another state."}, "notes": ["The values with spin–orbit coupling rest on a further run, with no atom moved. All the others leave it out.", "The hull is built from a list of measured and predicted phases of these elements, in the same method. Most of those were relaxed by a learned potential and then loosely by DFT, which in a few left the potential's cell as it was.", "In our tests the cohesive energies of 22 transition metals missed by 0.4 eV per atom on average, and a compound carries its elements' errors in proportion.", "A label such as In1 counts that element's sites, in the structure's order.", "The formation energy is relative to tetragonal In, bcc W and O₂ molecules.", "The relaxed crystal is itself among the listed phases, one from the Materials Project.", "In a wide-gap oxide of Ti, V, Nb, Ta, Mo or W, the gap in r²SCAN is typically 0 to 15% below the measured edge of absorption, by our tests."], "values": {"formation_energy_eV_per_atom": -2.043, "energy_above_hull_meV_per_atom": 15, "cohesive_energy_eV_per_atom": 5.35, "band_gap_eV": 3.17, "gap_is_direct": false, "least_direct_gap_eV": 3.19, "density_g_per_cm3": 7.62, "volume_Å3_per_atom": 12.34, "magnetic_order": "none", "formation_energy_with_spin_orbit_eV_per_atom": -2.035, "band_gap_with_spin_orbit_eV": 3.1, "least_direct_gap_with_spin_orbit_eV": 3.1, "dimensions_of_bonding": 3, "is_polar": false, "nearest_neighbours_Å": {"W–O": 1.89, "In–O": 2.07}, "neighbours": {"In1": "6 O at 2.13 to 2.36 Å [InO₆ octahedron, uneven bonds, angles 68 to 100°]", "In2": "6 O at 2.07 to 2.25 Å [InO₆ octahedron, angles 72 to 103°]", "W": "6 O at 1.89 to 1.95 Å [WO₆ octahedron, angles 82 to 95°]", "O1, O2, O3, O4, O5 and O6": "1 W at 1.89 to 1.95 Å and 2 In at 2.07 to 2.36 Å"}, "shortest_distances_of_other_pairs_Å": {"In–W": 3.13, "In–In": 3.66}, "lowest_mixture_of_other_formulas": [{"formula": "In2O3", "space_group": "Ia-3", "share_of_atoms": 0.556, "formation_energy_eV_per_atom": -1.851, "structure_is_from": "the Materials Project"}, {"formula": "WO3", "space_group": "Pbcn", "share_of_atoms": 0.444, "formation_energy_eV_per_atom": -2.313, "structure_is_from": "the Materials Project"}], "energy_above_that_mixture_meV_per_atom": 14}, "structure": {"cell": {"a": 4.828, "b": 8.878, "c": 10.363}, "sites": [["In", "4a", -0.0041, 0.1851, 0.3491], ["In", "4a", 0.0015, 0.6425, 0.5953], ["W", "4a", 0.001, 0.5048, 0.873], ["O", "4a", 0.2216, 0.8436, 0.5556], ["O", "4a", 0.2212, 0.9917, 0.7809], ["O", "4a", 0.2121, 0.5196, 0.0308], ["O", "4a", 0.2293, 0.6432, 0.784], ["O", "4a", 0.2243, 0.1534, 0.5491], ["O", "4a", 0.2684, 0.6629, 0.3168]], "relaxed_in": "r²SCAN", "before_relaxation": {"source": "a calculated one from the Materials Project", "space_group": "P2_12_12_1", "cell": {"a": 5.004, "b": 9.095, "c": 10.284}, "sites": [["In", "4a", 0.0063, 0.1909, 0.3529], ["In", "4a", 0.0146, 0.6315, 0.5713], ["W", "4a", 0.0141, 0.5055, 0.8621], ["O", "4a", 0.1857, 0.8437, 0.551], ["O", "4a", 0.1986, 0.9848, 0.7932], ["O", "4a", 0.2173, 0.5392, 0.0251], ["O", "4a", 0.2224, 0.6506, 0.7696], ["O", "4a", 0.2244, 0.1488, 0.5573], ["O", "4a", 0.2321, 0.6502, 0.3238]]}}, "notes_on_the_results": {"notes": ["DFT reaches this structure both by itself and after a learned potential has taken the relaxation's first steps. No distortion of lower symmetry was looked for, except any that an order of spins or orbitals brings, so the crystal may be unstable against one.", "Through its 6 O, In1 shares an edge with 1 W, and corners with 6 In (In–O–In 123 to 128°) and 4 W. Through its 6 O, In2 shares edges with 2 W, and corners with 6 In (In–O–In 122 to 126°) and 2 W. Through its 6 O, W shares edges with 3 In, and corners with 6 In.", "The crystal lies 15 meV per atom above another structure of this formula, one built by analogy with a form of Fe₂WO₆, in space group Pbcn. That structure has a formation energy of −2.057 eV per atom and 12.1 Å³ per atom, and is listed with 36 atoms in its primitive cell. On its own mesh of k-points, that structure's gap is 3.0 eV in r²SCAN.", "No moments survive from a start with parallel spins.", "The band gap is indirect, from a point near k = (0.22, 0, 0) to the zone-boundary point k = (0, 0.5, 0). The least direct gap lies at a point near k = (0.21, 0, 0). Here k is in the reciprocal axes of the conventional cell."]}, "run_times": {"relaxation_and_ground_state": ["The learned potential PET-MAD, first guess at the structure, which DFT may not use (36 atoms): 20 s on 4 vCPUs (AMD EPYC).", "r²SCAN single point, 2 runs (36 atoms): 19 s (16 k-points) and 45 s (24 k-points, spin-polarised) on 4 vCPUs (AMD EPYC).", "r²SCAN single point, 2 runs (36 atoms): 18 s (24 k-points, spin-polarised) and 24 s (96 k-points) on 16 vCPUs (AMD EPYC).", "r²SCAN relaxation, 2 runs (36 atoms): 17 s (24 k-points, 5 steps) and 20 s (16 k-points, 7 steps) on 16 vCPUs (AMD EPYC).", "r²SCAN single point with band energies, 3 runs (36 atoms, 24 k-points): from 15 s (bands at 21 k-points) to 34 s (bands at 63 k-points) on 16 vCPUs (AMD EPYC), summing to 70 s.", "r²SCAN+SOC single point with band energies (36 atoms, 16 k-points, bands at 15 k-points): 44 s on 16 vCPUs (AMD EPYC).", "Together these used 57 vCPU-minutes."]}}